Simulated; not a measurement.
{"formula": "Cd3SeF4", "space_group": "Cc", "property": "effective masses", "method": {"name": "r²SCAN without spin–orbit coupling or phonons, as the bare bands' conductivity masses, averaged over each edge's carriers at 300 K", "program": "The DFT code and BoltzTraP2 26.3.1", "known_error": "We have no test on bands as narrow as its holes', whose masses depend strongly on the functional, and whose real carriers often hop as small polarons, while in our tests the electrons' masses of 12 semiconductors were 8% off HSE06's."}, "notes": ["A carrier's mass is the harmonic mean over directions.", "The distance to the next band is the least at one k-point, among the states within 0.1 eV of the edge.", "Coordinates of k are in the reciprocal axes of the conventional cell.", "The remaining notes are on the crystal's structure and ground state.", "The gap of a halide in r²SCAN is typically 25 to 35% too narrow, by our tests."], "caution": "Some of these results are doubtful; see the notes after them.", "values": {"electron_mass_mₑ": 0.28, "electron_masses_by_direction_mₑ": {"at 12° from a": 0.29, "across that direction": 0.28}, "electron_density_of_states_mass_mₑ": 0.28, "effective_density_of_conduction_states_at_300_K_per_cm3": 3.6e+18, "conduction_bottom_at": "Γ", "distance_to_the_next_conduction_band_eV": 2.45, "hole_mass_mₑ": 4.8, "hole_masses_by_direction_mₑ": {"at 2° from a": 3.5, "at 2° from the normal to the ab plane": 5.6, "along b": 6.1}, "hole_density_of_states_mass_mₑ": 7.5, "effective_density_of_valence_states_at_300_K_per_cm3": 5.2e+20, "valence_top_at": "near k = (1, 0, −0.17)", "distance_to_the_next_valence_band_eV": 0.0}, "structure": {"cell": {"a": 13.137, "b": 5.58, "c": 8.118, "beta": 107.92}, "sites": [["Cd", "4a", 0, 0.0031, 0], ["Cd", "4a", 0.122, 0.4903, 0.255], ["Cd", "4a", 0.2936, 0.0428, 0.0971], ["Se", "4a", 0.3118, 0.2873, 0.3791], ["F", "4a", 0.0178, 0.1795, 0.2646], ["F", "4a", 0.1265, 0.285, 0.992], ["F", "4a", 0.1587, 0.1735, 0.6396], ["F", "4a", 0.4634, 0.1578, 0.1108]], "relaxed_in": "r²SCAN", "starting_structure": "a calculated one from the Alexandria database"}, "ground_state": {"method": "r²SCAN", "program": "dft", "energy_above_hull_meV_per_atom": 56, "magnetic_order": "none"}, "notes_on_the_results": {"notes": ["HSE06 puts the valence top at zone-boundary point k = (1, 0, 0), so the holes' masses may differ from these."]}, "run_times": {"this_property": ["r²SCAN single point with band energies, 6 runs (16 atoms, 36 k-points): from 11 s (bands at 58 k-points) to 71 s (bands at 320 k-points) on 16 vCPUs (Intel Xeon), summing to 3.9 min.", "r²SCAN single point with band energies (16 atoms, 36 k-points, bands at 1 k-point): 20 s on 4 vCPUs (Intel Xeon).", "BoltzTraP2, band interpolation and Boltzmann transport (16 atoms, 5 bands, 532 irreducible k-points): 23 s on 4 vCPUs (Intel Xeon).", "Together these used 65 vCPU-minutes."]}}